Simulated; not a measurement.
{"fragment": "N", "formula": "N", "covered_by": "N*, 3 in the cell, or 2.0 a nm²", "face": "NbSi₂(10-12)", "about": "Part of a network of reactions for the thermal atomic layer deposition of NbSi2 on itself. The slab was cut from the crystal at rev-vdW-DF2's lattice (a = 4.810, c = 6.607 Å), and is 7.6 Å thick, with its lowest 52% of atoms held and Si outermost. In rev-vdW-DF2 it had the lowest surface energy, by only 1 to 3%, of 24 endings of 6 low-index faces that aren't polar, each in its smallest cell, at chemical potentials midway between those of the film's equilibria with its two neighbouring solids. In rev-vdW-DF2's tests of this slab with Cl, CO and an adatom, a finer k-mesh than the energies' moved an energy of adsorption by up to 0.006 eV (0.5%), a wider cell (where the site was the same) by 0.01 eV (1.0%), and more held layers by 0.03 eV (2.5%), where the percentages are of those energies' mean size.", "method": "Plane-wave PAW DFT in our DFT code. rev-vdW-DF2 made the structures and vibrations, from starts that learned potentials proposed, and r²SCAN+rVV10, optB88-vdW and RPBE are single points on those structures. optB88-vdW is close kin to rev-vdW-DF2, so their agreement shows little. RPBE has no dispersion, so it binds large fragments too weakly, to the slab and to each other. A star marks what is adsorbed. Energies are electronic, with no zero-point energy unless they say so. PET-MAD ran with D3 dispersion. The slab is Nb27Si60, with its lowest 45 atoms held, in a cell of 1.53 nm² by 20 Å, with a dipole correction. Its k-mesh is 2×2 shifted for structures and 3×3 shifted for energies, which are extrapolated from a Gaussian smearing of 0.2 eV. Each energy had a search for lower electronic states. rev-vdW-DF2's also tested for a magnet, and the other methods have spin only where it found one. In a bond or a structure the slab's atoms are marked (s) and the layer's (l), and z is from the slab's highest atom under the layer alone. Atoms count as bonded within 1.22 times the sum of their covalent radii plus 0.1 Å, and hollows of different stacking aren't told apart. Wavenumbers are with the slab held still, so by the reduced mass the stretch of a bond to one of its atoms is too low, by up to about half where that atom is much the lighter. The layer is held still too, so the stretch of a heavy atom's bond to one of its light atoms can be several times too low. The layer's copies are spectators, and whatever the equation names is added to them. Every structure has that same count, which stay whole on the slab but are arranged anew, and its energy is taken against the layer alone, as its own search arranged it, which needn't be the lowest way. What is added can squeeze the spectators into the rest of a small cell, which can cost more than on a wide face at this coverage. Only a metal atom that is added, bare or in a complex, may bond to spectators, and not if one of its ligands is their like. Any other bond to one counts as another species, and so as another step. Whether such a layer would form, or last at a process's temperature, isn't tested here.", "the_layer_alone_in_rev-vdW-DF2": {"copies_by_their_bonds": {"N to 2 Nb and 1 Si": 2, "N to 1 Nb and 2 Si": 1}, "it_rebuilds_the_face": "It moves atoms of the slab by up to about 1.1 Å."}, "known_errors": ["Against 9 binding energies of H, O and small molecules on Ru, Rh and Ir, derived from measurements, the mean absolute error was 0.33 eV (29% of the mean size) in rev-vdW-DF2, 0.49 (43%) in r²SCAN+rVV10, 0.33 (29%) in optB88-vdW and 0.29 (25%) in RPBE. In rev-vdW-DF2, all of them were too strong. RPBE's error is mostly that of NH₃ and two alkanes, which it binds too weakly or not at all. In rev-vdW-DF2, 7 differences between them of over 0.2 eV (0.61 on average) were 25% off, and 100% had the right sign. So rev-vdW-DF2 missed our pass mark (0.2 eV and 25%, with differences under 50% off and 85% right in sign). Trends between faces are barely tested. No measured case had a halogen, a precursor or a large ligand, or was on Mo or a compound.", "That check is of clean faces. Among spectators only two values were checked, water's binding among O on Ru and CO's barrier to burning among O on Rh (with 0.44 of a layer, against the measured 0.5), and the mean absolute error was 0.18 eV (20% of the mean size) in rev-vdW-DF2, 0.33 (37%) in r²SCAN+rVV10, 0.18 (21%) in optB88-vdW and 0.27 (30%) in RPBE. These are too few for a pass.", "A lower arrangement may exist. A fragment that is no step's reactant has seldom had such a start.", "Of 161 random states and tops on covered faces, a search twice as long from another seed found one lower by over 0.1 eV for 29 (18%), by 1.12 eV at most, and only a higher one for 25. It found one for 1 of the 2 that had none.", "In 14 random cases with no spin in the narrower cells, VASP's r²SCAN+rVV10 gave the saddles' heights over their two ends within 0.008 eV of this program's on average (1.0% of their mean size), and 0.04 eV at worst."], "search": "The learned potential PET-MAD relaxed 118 starts, and then 64 changes to the lowest. Some were set aside, as it bonded to a spectator (2 starts). Another learned potential relaxed the lowest again. DFT relaxed 6 of the proposed structures.", "reaction": "NH3(g) → N* + 1.5 H2(g)", "its_energy_eV": {"covered": {"rev-vdW-DF2": -0.34, "r²SCAN+rVV10": -0.25, "optB88-vdW": -0.46, "RPBE": 0.09, "range": "0.55 eV, 193% of their mean size (0.21 eV without RPBE)", "signs": "differ, but only by RPBE's"}, "clean": {"rev-vdW-DF2": -0.4, "r²SCAN+rVV10": -0.27, "optB88-vdW": -0.53, "RPBE": 0.06}}, "rise_from_the_clean_face_eV": {"rev-vdW-DF2": 0.06, "r²SCAN+rVV10": 0.02, "optB88-vdW": 0.07, "RPBE": 0.03, "range": "0.05 eV, of values near zero (0.05 eV without RPBE)", "signs": "too near zero to tell"}, "in_rev-vdW-DF2": {"bonded": "N to 1 Nb and 2 Si", "bonded_on_the_clean_face": "N to 2 Nb and 1 Si", "bonds_to_the_slab_Å": {"N1–Si(s)": [1.74, 1.75], "N1–Nb(s)": [2.17]}, "bader_charge_e": -2.01, "work_function_eV": {"the_layer_alone": 4.89, "with_it": 4.93}, "wavenumbers_cm-1": "385 502 721", "to_the_nearest_spectators_Å": ["N1–N(l) 4.82", "N1–N(l) 5.53", "N1–N(l) 6.44"], "structure_Å": "N1 0.00 0.00 -0.20; Nb(s) -0.08 -1.36 -1.89; Si(s) 0.77 1.36 -0.97; Si(s) -1.75 0.02 -0.20; N(l) 3.25 3.56 -0.14; N(l) 4.19 -3.60 -0.05; N(l) -2.03 -6.10 -0.48"}, "notes_on_the_results": {"doubts": ["N*, with the layer, moves an atom of the slab by about 1.07 Å, so it doesn't simply lie on the face as that was cut.", "N* on the clean face moves an atom of the slab by 0.78 Å, so it doesn't simply lie on the face as that was cut."]}, "run_times": ["a search for a fragment's layers with the learned potential PET-MAD (111 atoms): 4,624 s on 16 vCPUs (AMD EPYC).", "anneals by molecular dynamics, and relaxations with a learned potential, and not DFT (90 atoms): 107 s on one shared H100.", "relaxations with a learned potential, and not DFT, 2 runs (90 to 91 atoms): 1 to 2 s each on one shared H100.", "rev-vdW-DF2 relaxation of a slab in our DFT code, 11 runs (90 to 91 atoms): 54 to 128 s each on 16 vCPUs (AMD EPYC, Intel Xeon).", "rev-vdW-DF2 single point on a slab in our DFT code, with a search for lower electronic states, 5 runs (90 to 91 atoms): 19 to 510 s each on 16 vCPUs (AMD EPYC, Intel Xeon).", "a search for a fragment's poses with the learned potential PET-MAD (88 atoms): 83 s on 16 vCPUs (Intel Xeon).", "a search for a fragment's poses among spectators with the learned potential PET-MAD (91 atoms): 295 s on 16 vCPUs (AMD EPYC).", "r²SCAN+rVV10 single point on a slab in our DFT code, with a search for lower electronic states, 2 runs (90 to 91 atoms): 89 to 201 s each on 16 vCPUs (AMD EPYC, Intel Xeon).", "optB88-vdW single point on a slab in our DFT code, with a search for lower electronic states, 2 runs (90 to 91 atoms): 42 to 49 s each on 16 vCPUs (AMD EPYC, Intel Xeon).", "RPBE single point on a slab in our DFT code, with a search for lower electronic states, 2 runs (90 to 91 atoms): 31 to 33 s each on 16 vCPUs (AMD EPYC).", "rev-vdW-DF2 force constants of an adsorbate by finite differences in our DFT code (91 atoms): 100 s on 16 vCPUs (Intel Xeon)."]}